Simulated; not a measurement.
{"film": "amorphous HfSiO₄", "guest": "K", "method": "Plane-wave PAW DFT in our DFT code, at Γ, in fixed periodic cells with one added atom of the guest. Many starts were proposed by a learned potential, and r²SCAN found every structure here, with a cutoff of 330 eV, coarse grids and a held total spin. Energies are single points at those structures, with a free spin and the program's search for lower electronic states, in r²SCAN, r²SCAN+rVV10 and PBEsol at 570 eV, and in HSE06 and DD-PBE0 at 510 eV. (The cutoffs are smooth, and the program's warnings quote their upper ends, 10% higher.) Another method may prefer another site, spin or path than r²SCAN's. DD-PBE0 is PBE0 with 1/ε∞ of exact exchange, here 0.33. A full shell with a wide gap was tested for a magnetic state only in r²SCAN. There is no spin–orbit coupling, and no thermal or zero-point term. A cell's highest filled and lowest empty Kohn–Sham levels are given where they lie at the guest, shifted for its images, which can put them outside the gap.", "cells": "The film is modelled by 6 periodic cells, with no surface, which were chosen from 8 for a low energy, a wide gap and few dangling bonds. First the learned potential PET-MAD-S 1.6 quenched them from the melt at a median rate of about 70 K/ps, with springs to keep hot anions from pairing. r²SCAN, in an earlier build of our DFT code, then aged each by keeping whichever of over 100 local disturbances lowered it, and r²SCAN+rVV10 relaxed it to zero stress. This record uses 3 of them.", "check_against_measurements": "We found no measured energy of solution or charge level to check these against. Ten ions' bonds in silica, two silicate glasses and As₂Se₃ were a mean of 3.7% from those in X-ray absorption, and mostly too long, which missed our mark of 3%. The measured ions have compensating charges nearby, which these lack, and six are in a glass of another composition.", "known_errors": "Cells scatter by a median 0.14 eV, and in 10 trials another seed's first search moved the stablest energy by a mean of 0.15 eV (each about 6% of a typical one), and at worst by 0.65 eV. In cells four times as large, 9 energies at charge +1 moved by a mean of 0.02 eV (about 1%), 16 at +2 by 0.10 eV (2%), and 10 at higher charges by 0.25 eV (5%), and at worst by 0.53 eV. About a tenth of charged sites have a potential that is centred away from the guest, and can be further off. VASP's r²SCAN, at the same structures, differed from 21 energies of solution by a mean of 0.04 eV (1.5%). A search twice as hard found a site over 0.1 eV lower for 16 of 81 charges, and ended that much higher for 3. Real films have rarer and deeper sites, and other defects, than a few small cells do, and their density may differ.", "film_alone": {"atoms_in_a_cell": {"Hf": 18, "O": 72, "Si": 18}, "density_g_per_cm3": 5.52, "r²SCAN_permittivity_at_Γ_as_a_median_of_three_cells": {"static": 8.7, "optical": 3.03}, "gap_at_Γ_eV": {"r²SCAN": 4.81, "r²SCAN+rVV10": 4.77, "PBEsol": 4.25, "HSE06": 5.96, "DD-PBE0": 7.52}}, "definitions": "An energy of solution is that of moving one atom from its own crystal (bcc K, relaxed in each semilocal method on a dense mesh), or from the vacuum, to the lowest site found in a cell. Any electrons go to or from the middle of that method's gap. A real contact sets another Fermi level, and each eV higher adds the charge × 1 eV, so a negative energy needn't mean that the metal dissolves. A charge is the whole cell's, and needn't be the guest's oxidation state. Its images are corrected by Kumagai and Oba's scheme. Charges from 0 to +1 were tried. A learned potential relaxed over 100 starts in a cell, in its voids and its bonds, and at each charge r²SCAN relaxed the lowest few and some others. The guest replaces no atom, so a slow reaction with the film could end lower. A charge has values only if r²SCAN leaves no loose electron, hole or spin in the film in at least half of the cells, though the film's own bonds may take up or give a pair of electrons. A level under 0 or over the gap lies in a band. Two of the film's atoms count as bonded up to 0.33 Å over their covalent radii's sum, unless both are Si, Ge, B or P and they share two or more N, O or C neighbours. A bond is listed as broken or made only if their distance also changes by over 0.5 Å, and a metal's contacts with metals, Si or Ge aren't listed.", "stablest_charge_at_mid-gap": {"r²SCAN": "+1", "r²SCAN+rVV10": "+1", "PBEsol": "+1", "HSE06": "+1", "DD-PBE0": "+1"}, "its_mean_energy_of_solution_eV": {"from_its_crystal": {"r²SCAN": -3.08, "r²SCAN+rVV10": -3.29, "PBEsol": -2.81}, "from_the_free_atom": {"r²SCAN": -3.93, "r²SCAN+rVV10": -4.21, "PBEsol": -3.74, "HSE06": -3.85, "DD-PBE0": -4.0}}, "references'_moments_μB": {"the_free_atom": 1.0}, "methods_agree_on": {"the_sign_from_its_crystal": true, "the_sign_from_the_free_atom": true}, "by_charge": {"+1": {"mean_from_its_crystal_eV": {"r²SCAN": -3.08, "r²SCAN+rVV10": -3.29, "PBEsol": -2.81}, "mean_from_the_free_atom_eV": {"r²SCAN": -3.93, "r²SCAN+rVV10": -4.21, "PBEsol": -3.74, "HSE06": -3.85, "DD-PBE0": -4.0}, "r²SCAN_lowest_sites": {"cell 1": {"from_its_crystal_eV": -3.39, "charge_correction_in_that_eV": 0.27, "film's_bonds_changed": "none", "neighbours_Å": "O 2.68, O 2.74, O 2.85, O 2.89, O 3.00, O 3.00, O 3.12, O 3.25", "guest's_Bader_charge_e": 0.91, "cell's_moment_μB": 0, "atoms_within_3.6_Å_of_the_guest_xyz": "O -0.28 -0.67 -2.58; O 0.01 1.83 2.05; O 2.42 0.03 1.50; O 1.61 -1.87 -1.51; O -2.10 -1.18 1.80; O 2.57 1.40 -0.69; O 0.46 -0.96 2.94; O -1.56 2.85 0.10; Si -1.35 2.65 1.69; O 1.82 -2.79 1.03; Si 0.96 -1.65 -3.00; Si 3.24 1.25 0.80; O -2.19 1.14 -2.58"}, "cell 2": {"from_its_crystal_eV": -2.92, "charge_correction_in_that_eV": 0.24, "film's_bonds_changed": {"broken": {"Hf–O": 1}, "made": {"Hf–O": 1}}, "neighbours_Å": "O 2.63, O 2.76, O 2.85, O 2.91, O 2.96, O 3.10, O 3.15", "guest's_Bader_charge_e": 0.9, "cell's_moment_μB": 0, "atoms_within_3.6_Å_of_the_guest_xyz": "O -1.69 0.12 -2.01; O 2.12 1.47 -0.98; O -1.37 1.93 1.59; O 2.77 -0.85 -0.23; O -0.55 -0.18 2.90; O 1.15 -2.88 0.01; Si 2.69 0.05 -1.59; O 1.65 -0.59 -2.62; O -3.41 0.24 0.46; Hf -2.61 0.45 2.23; O -0.51 3.43 -0.39; O -2.59 -2.40 -0.50"}, "cell 3": {"from_its_crystal_eV": -2.94, "charge_correction_in_that_eV": 0.24, "film's_bonds_changed": {"broken": {"Hf–O": 1, "Si–O": 1}, "made": {"Si–O": 1}}, "neighbours_Å": "O 2.87, O 2.93, O 3.01, O 3.18, O 3.23", "guest's_Bader_charge_e": 0.91, "cell's_moment_μB": 0, "atoms_within_3.6_Å_of_the_guest_xyz": "O -1.72 1.42 1.80; O 2.68 1.09 0.46; O -1.14 -1.23 2.50; O 0.45 0.03 -3.15; O 0.23 3.09 0.91; Si -1.34 2.83 1.13; O -0.28 -3.06 -1.34; O 0.38 2.46 -2.25; O 1.53 1.57 2.62; O -2.67 -2.20 0.56; O 1.71 -1.05 2.89"}}}}, "charges_with_no_value": {"0": "In r²SCAN an electron lies in the film, away from the guest, in most or all of the cells."}, "doubts": ["Some of these results are doubtful; see the notes after them."], "notes_on_the_results": {"doubts": ["At charge +1 in cell 3, the film ends 0.25 eV lower in r²SCAN once the guest is taken out again, and that gain isn't counted."]}, "run_times": ["the guest's starting places, by geometry alone, 3 runs: 5 to 6 s each on 4 vCPUs (AMD EPYC 9755).", "relaxations with a learned potential, and not DFT, 12 runs (109 atoms): 6 to 25 s each on one shared H100.", "relaxations at each charge, in r²SCAN at the searches' cutoff, in our DFT code, 3 runs (109 atoms): 39 to 43 s each on one H100.", "single points in r²SCAN, then r²SCAN+rVV10, then PBEsol, with the search for lower states, in our DFT code, 6 runs (108 to 109 atoms): 142 to 299 s each on 8 vCPUs (AMD EPYC, AMD EPYC 9755).", "single points in HSE06, then DD-PBE0, with the search for lower states, in our DFT code, 3 runs (108 atoms): 18 to 23 s each on one H200.", "single points in HSE06, then DD-PBE0, with the search for lower states, in our DFT code, 3 runs (109 atoms): 17 s each on one H100.", "relaxations of the film with the guest taken out, in r²SCAN at the searches' cutoff, in our DFT code, 3 runs (108 atoms): 69 to 97 s each on 4 vCPUs (AMD EPYC 9755).", "relaxations at each charge, in r²SCAN at the searches' cutoff, in our DFT code: 2 s on 4 vCPUs (AMD EPYC 9755).", "single points in r²SCAN, with the search for lower states, in our DFT code (108 atoms): 96 s on 8 vCPUs (AMD EPYC 9755).", "the free atom in r²SCAN, in our DFT code (1 atoms): 40 s on 8 vCPUs (AMD EPYC).", "the free atom in r²SCAN+rVV10, in our DFT code (1 atoms): 37 s on 8 vCPUs (AMD EPYC).", "the free atom in PBEsol, in our DFT code (1 atoms): 19 s on 8 vCPUs (AMD EPYC).", "the free atom in HSE06, in our DFT code (1 atoms): 25 s on 8 vCPUs (AMD EPYC).", "the free atom in DD-PBE0, in our DFT code (1 atoms): 40 s on 8 vCPUs (AMD EPYC 9755).", "the guest's own crystal, relaxed in r²SCAN, in our DFT code (1 atoms): 12 s on 8 vCPUs (AMD EPYC).", "the guest's own crystal, relaxed in r²SCAN+rVV10, in our DFT code (1 atoms): 15 s on 8 vCPUs (AMD EPYC).", "the guest's own crystal, relaxed in PBEsol, in our DFT code (1 atoms): 11 s on 8 vCPUs (AMD EPYC)."]}